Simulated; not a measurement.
{"formula": "C12H17ClN3O6", "space_group": "Fdd2", "property": "effective masses", "method": {"name": "r²SCAN+rVV10 without spin–orbit coupling or phonons, as the bare bands' conductivity masses, averaged over each edge's carriers at 300 K", "program": "The DFT code and BoltzTraP2 26.3.1"}, "notes": ["A carrier's mass is the harmonic mean over directions.", "The distance to the next band is the least at one k-point, among the states within 0.1 eV of the edge.", "The moments are held in their order, which a real crystal may have lost at 300 K. Another order, even of nearly the same energy, can halve or double a heavy mass.", "Values are capped at 50 mₑ. A heavier mass is only rough, and the interpolation's noise can make it far too light.", "Coordinates of k are in the reciprocal axes of the conventional cell.", "The remaining notes are on the crystal's structure and ground state.", "r²SCAN+rVV10 can choose the wrong magnetic order, or give one to a crystal that really has none."], "caution": "Some of these results are doubtful; see the notes after them.", "structure": {"cell": {"a": 11.37, "b": 17.118, "c": 14.679}, "sites": [["C", "8a", 0, 0, 0], ["C", "8a", 0, 0, 0.0984], ["C", "16b", 0.0311, 0.4006, 0.2855], ["C", "16b", 0.0503, 0.4696, 0.348], ["C", "16b", 0.0709, 0.45, 0.7406], ["C", "16b", 0.0746, 0.4497, 0.6471], ["C", "16b", 0.0786, 0.2557, 0.0825], ["H", "8a", 0, 0, 0.3538], ["H", "16b", 0.0186, 0.4223, 0.2163], ["H", "16b", 0.0116, 0.2117, 0.0968], ["H", "16b", 0.0446, 0.1345, 0.8047], ["H", "16b", 0.0637, 0.3066, 0.1257], ["H", "16b", 0.0707, 0.2732, 0.0113], ["H", "16b", 0.109, 0.3638, 0.2868], ["H", "16b", 0.1226, 0.4109, 0.7824], ["H", "16b", 0.1335, 0.4102, 0.6126], ["O", "16b", 0.0264, 0.4334, 0.9653], ["O", "16b", 0.0901, 0.3792, 0.4714], ["O", "16b", 0.1006, 0.0181, 0.5803], ["N", "8a", 0, 0, 0.2842], ["N", "16b", 0.0475, 0.4438, 0.4461], ["Cl", "8a", 0, 0, 0.5241]], "relaxed_in": "r²SCAN+rVV10", "starting_structure": "a measured one from the Crystallography Open Database"}, "values": {"electron_mass_mₑ": 8.3, "electron_masses_by_direction_mₑ": {"along c": 5.1, "along a": 7.4, "along b": 32}, "electron_density_of_states_mass_mₑ": 6.0, "effective_density_of_conduction_states_at_300_K_per_cm3": 3.7e+20, "conduction_bottom_at": "zone-boundary point k = (1, 0, 0)", "distance_to_the_next_conduction_band_of_its_spin_eV": 0.24, "hole_mass_mₑ": 23, "hole_masses_by_direction_mₑ": {"along b": 11, "along a": 25, "along c": "over 50"}, "hole_density_of_states_mass_mₑ": 13, "effective_density_of_valence_states_at_300_K_per_cm3": 1.2e+21, "valence_top_at": "Γ", "distance_to_the_next_valence_band_of_its_spin_eV": 1.47}, "ground_state": {"method": "r²SCAN+rVV10", "program": "dft", "energy_above_hull_meV_per_atom": 508, "magnetic_order": "antiferromagnetic", "kind_of_order_is_decided_in_this_method": false}, "notes_on_the_results": {"notes": ["Holes, whose edge lies at Γ: 11.0 mₑ along b, 25.0 along a and 1500 along c, with a harmonic mean of 22.8. Their density-of-states mass, with all bands and valleys, is 13.0 mₑ. At the edge's own wavevector, the next band of its spin lies 1.53 eV lower. Among the states within 0.1 eV of the edge, that vertical distance falls to about 1.47 eV.", "The gap of these bands, 1.14 eV, is well under HSE06's, 2.13, so their edges may be other states than the real ones, or have other shapes.", "The remaining notes are on the crystal's structure and ground state.", "Its volume ends 8% smaller than in the measured structure from which it began. The calculation leaves out thermal and zero-point expansion.", "The magnetic order is undecided, since the lowest states are too close to rank with confidence.", "Where a spin is spread over several atoms, as here, the gap in r²SCAN+rVV10 was typically about half of HSE06's in our tests."], "on_the_method": {"known_error": "We have no test on magnets or on crystals of molecules or on bands as narrow as its electrons' and holes', whose masses depend strongly on the functional, and whose real carriers often hop as small polarons."}}, "run_times": {"this_property": ["r²SCAN+rVV10 single point with band energies, 4 runs (78 atoms, 4×4×4 k-mesh, spin-polarised): from 98 s (bands at 26 k-points) to 12 min (bands at 320 k-points) on 16 vCPUs, summing to 26 min.", "BoltzTraP2, band interpolation and Boltzmann transport (78 atoms, 8 bands, 168 irreducible k-points): 4 s on 4 vCPUs (AMD EPYC).", "Together these used 7.0 vCPU-hours."]}}